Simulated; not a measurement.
{"formula": "In2O3", "space_group": "Ia-3", "property": "a first look at the mean thermal expansion and, from orthorhombic up, each axis's", "method": {"name": "quasi-harmonic phonons in a learned potential, starting from the crystal as relaxed in r²SCAN", "program": "the learned potential PET-OMat", "settings": {"potential": "PET-OMat"}, "run_in": "PET-OMat", "by_quantity": ["bulk modulus: PET-OMat, Reuss's bound at 300 K, on a structure that the potential relaxed and DFT didn't", "Grüneisen parameter, linear thermal expansion: PET-OMat, quasi-harmonic to first order, on a structure that the potential relaxed and DFT didn't, at 300 K", "heat capacity: PET-OMat, quasi-harmonic to first order, at constant pressure, on a structure that the potential relaxed and DFT didn't, at 300 K", "mean linear thermal expansion: PET-OMat, quasi-harmonic to first order, on a structure that the potential relaxed and DFT didn't"], "in_general": "The potential, not DFT, relaxes the crystal, whose phonons are calculated with it pulled and pushed. Grüneisen's relation gives the expansion, at the volume of 0 K. A potential's phonons can change erratically with strain. Which axis expands most is often wrong. The potential gives the forces and stresses. Our own scripts relax the crystal and take its compliance and force constants by finite differences, phonopy interpolates those, and the scripts sum over the modes.", "caveats": ["This first-order formula was chosen here over the full quasi-harmonic one because it matched measured expansions better, and this crystal may have been among those compared."]}, "notes": ["Thermal expansion, quasi-harmonic to first order, in the learned potential PET-OMat, which learned PBE. The potential itself relaxed the crystal, to 13.65 Å³ per atom, and every value here is for that structure, which DFT didn't relax. The phonons are on a dense mesh, with the crystal pulled and pushed a little. It leaves out electrons, spins, defects, melting and other changes of phase, and any anharmonicity beyond the modes' shift with strain."], "values": {"mean_linear_thermal_expansion_at_300_K_by_a_learned_potential_in_10⁻⁶/K": 7.9, "mean_linear_thermal_expansion_from_300_to_1000_K_by_a_learned_potential_in_10⁻⁶/K": 9.3, "mean_Grüneisen_parameter_at_300_K_by_a_learned_potential": 1.32, "thermal_pressure_coefficient_at_300_K_by_a_learned_potential_in_MPa/K": 3.25, "Reuss_bulk_modulus_at_300_K_by_a_learned_potential_in_GPa": "134.9 (and 141.7 at 0 K without vibrations)", "heat_capacity_at_constant_pressure_at_300_K_by_a_learned_potential_in_J/(K·mol_of_atoms)": 20.6, "thermal_expansion_along_a_at_300_K_by_a_learned_potential_in_10⁻⁶/K": 7.9, "thermal_expansion_along_b_at_300_K_by_a_learned_potential_in_10⁻⁶/K": 7.9, "thermal_expansion_along_c_at_300_K_by_a_learned_potential_in_10⁻⁶/K": 7.9}, "structure": {"cell": {"a": 10.158}, "sites": [["In", "8a", 0, 0, 0], ["In", "24d", 0.2839, 0, 0.25], ["O", "48e", 0.0954, 0.1401, 0.6321]], "relaxed_in": "r²SCAN", "starting_structure": "a measured one from the Crystallography Open Database"}, "notes_on_the_results": {"notes": ["At 300 K the mean linear coefficient is 7.9 × 10⁻⁶/K. The mean coefficient is 2.8 at 100 K, 6.2 at 200 K, 8.7 at 400 K, 9.1 at 500 K, 9.5 at 700 K, 9.7 at 1000 K and 9.8 at 1300 K, and averages 9.3 from 300 to 1000 K. The modes and the stiffness are kept as at 0 K, so a real crystal's coefficient usually rises further when hot.", "At 300 K the coefficient is the mean Grüneisen parameter, 1.32, times the heat capacity, 2.47 J/(K cm³), over three times the bulk modulus, 137.3 GPa by Reuss's bound, all at the volume that zero-point motion gives at 0 K. The first two multiply to the thermal pressure coefficient, by which the pressure rises at fixed volume: 3.25 MPa/K.", "The lowest third of the modes, at 129 cm⁻¹ on average and with 92% of their kinetic energy on In, have a Grüneisen parameter of 0.91, and add 2.1 × 10⁻⁶/K to the mean coefficient. For the middle third (76% on O, and so perhaps on both sides of a gap in the spectrum) those are 1.62 and 3.3, and for the highest (480 cm⁻¹, 96% on O) 1.53 and 2.4.", "Zero-point motion changes the static crystal's volume by +0.71%, and warming to 300 K by a further +0.39%. That takes the bulk modulus from the static crystal's 141.7 GPa to 134.9. The heat capacity at 300 K is 20.5 J/(K·mol of atoms) at constant volume, and 20.6 at constant pressure."]}, "run_times": {"this_calculation": ["The learned potential PET-OMat, relaxation (40 atoms): 10 s on 4 vCPUs (AMD EPYC).", "The learned potential PET-OMat, relaxation, and quasi-harmonic phonons in supercells (40-atom unit cell): 74 s on 16 vCPUs (Intel Xeon).", "Together these used 20 vCPU-minutes."]}}